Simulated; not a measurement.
{"material": "A free film of tetragonal (P4₂/nmc) HfO2 with (101) faces, 6 layers of cations thick, at its crystal's own lattice, bare, doped with 1 × (1 La for Hf and 1 F for O) in the cell", "series": ["A free film of tetragonal (P4₂/nmc) HfO2 with (101) faces, 6 layers of cations thick, at its crystal's own lattice, bare, doped with 1 × (a dopant's neutral group) in the cell. What changes is the dopant.", "A free film of HfO2, 6 layers of cations thick, with 4 in each, at its crystal's own lattice, doped with 1 × (1 La for Hf and 1 F for O) in the cell. What changes is the phase and its face.", "A free film of a compound in the phase tetragonal (P4₂/nmc) with (101) faces, 6 layers of cations thick, at its crystal's own lattice, bare, doped with 1 × (1 La for the host's cation and 1 F for O) in the cell. What changes is the compound."], "method": "Plane-wave PAW DFT in VASP 6.6.1, with static nuclei and a 600 eV cutoff, on a neutral periodic film of Hf23LaO47F with 14 Å of vacuum and a dipole correction. It was cut from the crystal's r²SCAN+rVV10 structure (indexed on a cell of 3.565, 3.565 and 5.157 Å at 90.0°, 90.0° and 90.0°), with a face of 7.131 × 7.212 Å at 60.4°. Energies are on a 1×2 k-mesh that is shifted off Γ. Levels are on a 2×2 one with Γ, which can miss a band's edge, and so are HSE06's energies, as differences from r²SCAN+rVV10's. One-shot HSE06 is HSE06's energy and levels on r²SCAN+rVV10's orbitals, without self-consistency. There is no vibrational energy, substrate or electrode. The cell has 24 cation sites, 4 in each layer, so the dopants aren't dilute. At each depth the learned potential PET-MAD, with an electrostatic term of ours, searched their sites and surroundings, from the undoped film's r²SCAN+rVV10 structure. The dopants stay in the named layers of cations, or for an anion beside them, and anything that only balances their charge may lie about a layer further. The middle is only 2 layers under a face's, so it isn't the bulk. It is both central layers, which dopants may share, so the sign of the vacuum's step there can depend on which the search took. r²SCAN+rVV10 relaxed the lowest few, with every atom free and steps from PET-MAD, and the other functionals' values are single points on the lowest that keeps the phase, or failing that the lowest. For the solution energy the undoped film takes up 1 cation of hexagonal La2O3 and 1 HF and gives off 1 cation of monoclinic HfO2 and 0.5 H2O, with molecules as free ones at 0 K. By our own mark, a doped film keeps its phase if the bonds of the half of its cations that lie furthest from the dopants are, as vectors, within 0.16 Å of the undoped film's on average.", "known_errors": ["r²SCAN+rVV10's segregation energies, against 4 estimated from annealed surfaces (Y in ZrO2 and Al2O3, Ca in MgO and Mg in Al2O3): 143% off on average (our mark is 50%), and 3 are too large in size; 4 of 4 have the right sign. This missed our marks. Their trends across dopants, and the solution energies, are unchecked.", "The crystals' ionisation energies in HSE06, one-shot or self-consistent, against 9 from photoemission on oxides and GaN: 7% off on average (our mark is 10%), and 3 are too large in size; the changes between them are 71% off (mark 50%), and 24 of 27 go the right way. This missed our marks.", "A search with twice the effort, from another seed, found a lower form, by over 0.05 eV a cell, in 3 of 35 of the dopants' depths that keep their phase. The largest gain was 1.05 eV a cell, or 70% of their mean solution energy.", "In PBEsol, Quantum ESPRESSO's energies for each area differ from VASP's by 1.1% on average, in 82 of our bare films.", "On average over the 348 of our bare HfO2 films that had both, one-shot HSE06 differs from self-consistent HSE06 by 0.3% in the energy for each area, +0.05 eV (+0.6%) in the ionisation energy and +0.13 eV (+2.5%) in the gap.", "Another code, our DFT code, with its own PAW files, puts the polar, antipolar and tetragonal crystals' r²SCAN+rVV10 energies over the monoclinic's within 2.1 meV per cation of VASP's, and within 3.5%.", "A dopant's own empty level may be further off. One-shot gaps are wider than self-consistent ones by 10% in TiO2, 32% in CeO2, and within 5% of them in our other compounds that had both.", "A doped film often has several nearly tied forms, and which is lowest can change the vacuum's step by 1 eV, or as much as its whole size."], "doubts": ["Some of these results are doubtful; see the notes after them."], "thickness_at_the_crystal's_density_nm": 1.76, "segregation_energy_eV_per_La": {"about": "The film's energy with the dopants there, over that with them in its middle.", "in the top layer": {"r²SCAN+rVV10": -2.307, "r²SCAN": -2.215, "PBEsol": -2.113, "LDA": -2.243, "one-shot HSE06": -2.186, "methods_agree_on_the_sign": "yes"}, "in the second layer": {"r²SCAN+rVV10": -0.543, "r²SCAN": -0.53, "PBEsol": -0.51, "LDA": -0.592, "one-shot HSE06": -0.558, "methods_agree_on_the_sign": "yes"}}, "about_the_edges": "Against the vacuum beside each face. The film's own edges are its last filled and first empty levels, wherever in the film they lie.", "the_undoped_film's_own_edges_eV": {"r²SCAN+rVV10": {"top": {"ionisation_energy": 7.16, "electron_affinity": 2.4}, "bottom": {"ionisation_energy": 7.15, "electron_affinity": 2.4}, "gap": 4.76}, "one-shot HSE06": {"top": {"ionisation_energy": 7.91, "electron_affinity": 1.93}, "bottom": {"ionisation_energy": 7.9, "electron_affinity": 1.93}, "gap": 5.97}}, "about_the_sites": "Coordinations are Hoppe's effective ones, with their weighted bond lengths, and charges are Bader's.", "with_the_dopants": {"in the top layer": {"search": "PET-MAD relaxed 717 starts, of which 208 left the phase, and r²SCAN+rVV10 relaxed 4. Of PET-MAD's starts, 1 came from the forms that like dopants or hosts take. The others ended -0.73 (out of the phase), -0.66 (out of the phase) and -0.65 (out of the phase) eV from this one.", "r²SCAN+rVV10_change_in_the_bonds_far_from_them_A": 0.01, "that_change_in_each_layer_from_the_top_A": [0.38, 0.12, 0.04, 0.02, 0.01, 0.01], "solution_energy_eV_per_La": {"r²SCAN+rVV10": -2.952, "r²SCAN": -2.912, "PBEsol": -2.75, "LDA": -3.031, "one-shot HSE06": -2.865, "methods_agree_on_the_sign": "yes"}, "change_from_the_undoped_film_in_the_top's_vacuum_over_the_bottom's_eV": {"r²SCAN+rVV10": -0.5, "r²SCAN": -0.49, "PBEsol": -0.48, "LDA": -0.49}, "the_film's_own_edges_eV": {"r²SCAN+rVV10": {"top": {"ionisation_energy": 6.66, "electron_affinity": 1.95}, "bottom": {"ionisation_energy": 7.16, "electron_affinity": 2.45}, "gap": 4.71}, "one-shot HSE06": {"top": {"ionisation_energy": 7.41, "electron_affinity": 1.48}, "bottom": {"ionisation_energy": 7.9, "electron_affinity": 1.98}, "gap": 5.92}}, "r²SCAN+rVV10_sites": [{"what": "La", "depth_under_the_top_layer_A": -0.36, "coordination": 6.9, "bond_A": 2.462, "bader_charge_e": 2.2}, {"what": "F", "depth_under_the_top_layer_A": -1.11, "distances_to_those_before_A": [3.58], "as": "1 F on 2 cations at 2.24 Å, -0.80 e"}]}, "in the second layer": {"search": "PET-MAD relaxed 602 starts, of which 128 left the phase, and r²SCAN+rVV10 relaxed 4. Of PET-MAD's starts, 4 came from the forms that like dopants or hosts take. The others ended -0.53 (out of the phase), +0.00 and +0.17 eV from this one.", "r²SCAN+rVV10_change_in_the_bonds_far_from_them_A": 0.02, "that_change_in_each_layer_from_the_top_A": [0.6, 0.45, 0.12, 0.03, 0.01, 0.01], "solution_energy_eV_per_La": {"r²SCAN+rVV10": -1.188, "r²SCAN": -1.227, "PBEsol": -1.147, "LDA": -1.38, "one-shot HSE06": -1.237, "methods_agree_on_the_sign": "yes"}, "change_from_the_undoped_film_in_the_top's_vacuum_over_the_bottom's_eV": {"r²SCAN+rVV10": 0.41, "r²SCAN": 0.41, "PBEsol": 0.36, "LDA": 0.36}, "the_film's_own_edges_eV": {"r²SCAN+rVV10": {"top": {"ionisation_energy": 6.74, "electron_affinity": 2.98}, "bottom": {"ionisation_energy": 6.33, "electron_affinity": 2.57}, "gap": 3.77}, "one-shot HSE06": {"top": {"ionisation_energy": 7.5, "electron_affinity": 2.5}, "bottom": {"ionisation_energy": 7.09, "electron_affinity": 2.09}, "gap": 5.0}}, "r²SCAN+rVV10_sites": [{"what": "La", "depth_under_the_top_layer_A": 2.89, "coordination": 8.0, "bond_A": 2.444, "bader_charge_e": 2.16}, {"what": "F", "depth_under_the_top_layer_A": 1.16, "distances_to_those_before_A": [3.18], "as": "1 F on 3 cations at 2.28 Å, -0.81 e"}]}, "in the middle": {"search": "PET-MAD relaxed 576 starts, of which 453 left the phase, and r²SCAN+rVV10 relaxed 6. Of PET-MAD's starts, 4 came from the forms that like dopants or hosts take. The others ended -0.54 (out of the phase), -0.53 (out of the phase), -0.53 (out of the phase), +0.07 (out of the phase) and +0.09 eV from this one.", "r²SCAN+rVV10_change_in_the_bonds_far_from_them_A": 0.14, "that_change_in_each_layer_from_the_top_A": [0.37, 0.35, 0.31, 0.1, 0.05, 0.02], "solution_energy_eV_per_La": {"r²SCAN+rVV10": -0.645, "r²SCAN": -0.697, "PBEsol": -0.637, "LDA": -0.788, "one-shot HSE06": -0.679, "methods_agree_on_the_sign": "yes"}, "change_from_the_undoped_film_in_the_top's_vacuum_over_the_bottom's_eV": {"r²SCAN+rVV10": 0.29, "r²SCAN": 0.29, "PBEsol": 0.26, "LDA": 0.26}, "the_film's_own_edges_eV": {"r²SCAN+rVV10": {"top": {"ionisation_energy": 7.31, "electron_affinity": 2.82}, "bottom": {"ionisation_energy": 7.02, "electron_affinity": 2.53}, "gap": 4.5}, "one-shot HSE06": {"top": {"ionisation_energy": 8.06, "electron_affinity": 2.33}, "bottom": {"ionisation_energy": 7.77, "electron_affinity": 2.04}, "gap": 5.74}}, "r²SCAN+rVV10_sites": [{"what": "La", "depth_under_the_top_layer_A": 5.92, "coordination": 7.8, "bond_A": 2.426, "bader_charge_e": 2.15}, {"what": "F", "depth_under_the_top_layer_A": 5.0, "distances_to_those_before_A": [3.87], "as": "1 F on 3 cations at 2.25 Å, -0.80 e"}]}}, "r²SCAN+rVV10_structure_with_the_dopants_in_the_top_layer": {"cell_A": [[7.131, 0.0, 0.0], [3.565, 6.269, 0.0], [0.0, 0.0, 30.6]], "fractional_positions": {"F": "0.6779 0.6460 0.7714", "O": "0.5758 0.2883 0.7623; 0.1360 0.2885 0.7622; 0.1464 0.7071 0.7593; 0.3353 0.9101 0.7200; 0.7551 0.9107 0.7196; 0.7853 0.4291 0.7050; 0.2925 0.4158 0.7017; 0.9532 0.6196 0.6636; 0.4270 0.6202 0.6636; 0.9748 0.0511 0.6623; 0.4615 0.0766 0.6579; 0.6156 0.2838 0.6178; 0.1007 0.2840 0.6177; 0.6364 0.7277 0.6112; 0.1320 0.7359 0.6074; 0.7664 0.9516 0.5710; 0.2822 0.9514 0.5710; 0.3070 0.3863 0.5623; 0.8015 0.3969 0.5598; 0.9446 0.6164 0.5224; 0.4392 0.6167 0.5224; 0.9736 0.0531 0.5144; 0.4737 0.0528 0.5133; 0.6142 0.2777 0.4750; 0.1083 0.2778 0.4750; 0.6437 0.7131 0.4664; 0.1413 0.7176 0.4652; 0.2811 0.9406 0.4272; 0.7787 0.9407 0.4271; 0.3110 0.3783 0.4185; 0.8103 0.3794 0.4178; 0.9502 0.6016 0.3791; 0.4482 0.6016 0.3791; 0.9792 0.0423 0.3713; 0.4780 0.0446 0.3704; 0.6186 0.2654 0.3306; 0.1170 0.2654 0.3306; 0.6450 0.7099 0.3230; 0.1448 0.7102 0.3228; 0.2864 0.9281 0.2849; 0.7850 0.9281 0.2849; 0.3151 0.3709 0.2777; 0.8143 0.3723 0.2773; 0.9553 0.5906 0.2347; 0.4546 0.5907 0.2347; 0.9772 0.0443 0.2288; 0.4771 0.0445 0.2286", "La": "0.9565 0.0872 0.7468", "Hf": "0.4505 0.5839 0.7317; 0.9656 0.5839 0.7317; 0.4353 0.1298 0.7306; 0.7857 0.4287 0.6389; 0.7883 0.9247 0.6388; 0.2871 0.9248 0.6386; 0.2838 0.4324 0.6340; 0.6237 0.7530 0.5427; 0.6270 0.2496 0.5425; 0.1235 0.2499 0.5425; 0.1230 0.7543 0.5408; 0.4623 0.5767 0.4469; 0.9614 0.5767 0.4469; 0.4604 0.0798 0.4463; 0.9599 0.0807 0.4460; 0.2989 0.9029 0.3519; 0.7989 0.9030 0.3519; 0.2963 0.4084 0.3502; 0.7959 0.4092 0.3499; 0.1370 0.2281 0.2586; 0.6369 0.2280 0.2586; 0.6292 0.7420 0.2554; 0.1294 0.7416 0.2554"}}, "notes_on_the_results": {"doubts": ["The film with the dopants in the top layer is only metastable. Another, in which the bonds far from them change by 0.49 Å, lies 0.73 eV a cell lower in r²SCAN+rVV10. No barrier towards the lower film was calculated, so this one may only rest on a shoulder on the way there.", "The film with the dopants in the second layer is only metastable. Another, in which the bonds far from them change by 0.49 Å, lies 0.53 eV a cell lower in r²SCAN+rVV10. No barrier towards the lower film was calculated, so this one may only rest on a shoulder on the way there.", "The film with the dopants in the middle is only metastable. Another, in which the bonds far from them change by 0.48 Å, lies 0.54 eV a cell lower in r²SCAN+rVV10. No barrier towards the lower film was calculated, so this one may only rest on a shoulder on the way there.", "With the dopants in the middle, the bonds of a face's layer change by 0.37 Å, though the film passes our mark, so the values that count from it include that rearrangement.", "The undoped film may have such a lower form too, whether or not its own record has found one, so this doesn't show that the dopants cause it."]}, "run_times": ["a crystal's r²SCAN+rVV10 relaxation in VASP, with steps from PET-MAD, 2 runs (5 to 12 atoms): 264 to 461 s each on 8 vCPUs (AMD EPYC).", "a search of the faces with the learned potential PET-MAD, 2 runs (72 atoms): 217 to 561 s each on 16 vCPUs (AMD EPYC).", "a film's r²SCAN+rVV10 relaxation in VASP, with steps from PET-MAD, 32 runs (72 atoms): 704 to 4,042 s each on 16 vCPUs (AMD EPYC, Intel Xeon).", "a search of the dopants' sites with the learned potential PET-MAD, 12 runs (72 atoms): 287 to 850 s each on 32 vCPUs (AMD EPYC, Intel Xeon).", "a search of the dopants' sites with the learned potential PET-MAD, 5 runs (72 atoms): 32 to 195 s each on 8 vCPUs (AMD EPYC, Intel Xeon).", "a film's single points in VASP, in r²SCAN+rVV10, r²SCAN, PBEsol and the LDA, with Bader's charges by critic2, 4 runs (72 atoms): 1,618 to 2,318 s each on 16 vCPUs (AMD EPYC, Intel Xeon).", "a film's one-shot HSE06 single point in VASP, after one in r²SCAN+rVV10, 4 runs (72 atoms): 1,028 to 1,888 s each on 32 vCPUs (AMD EPYC).", "a crystal's single points in VASP, in r²SCAN+rVV10, r²SCAN, PBEsol and the LDA, with Bader's charges by critic2, 2 runs (5 to 12 atoms): 186 to 244 s each on 8 vCPUs (AMD EPYC).", "a crystal's one-shot HSE06 single point in VASP, after one in r²SCAN+rVV10, 3 runs (5 to 12 atoms): 135 to 234 s each on 8 vCPUs (AMD EPYC).", "a crystal's r²SCAN+rVV10 relaxation in VASP, with steps from PET-MAD (12 atoms): 473 s on 16 vCPUs (AMD EPYC).", "a crystal's single points in VASP, in r²SCAN+rVV10, r²SCAN, PBEsol and the LDA, with Bader's charges by critic2 (12 atoms): 176 s on 16 vCPUs (AMD EPYC).", "a molecule's r²SCAN+rVV10 relaxation in VASP, and its single points in the other functionals, 2 runs (2 to 3 atoms): 457 to 496 s each on 16 vCPUs (AMD EPYC)."]}